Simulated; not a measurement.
{"formula": "MgSe2", "space_group": "Pa-3", "property": "dielectric response", "method": {"name": "r²SCAN perturbation theory, at 0 K", "program": "dft", "known_error": "In our tests against measurements, in r²SCAN, electronic permittivities of main-group and closed-shell compounds were typically 4% too high (65 crystals), and static ones under 20 were 4% off (85, mostly measured at room temperature)."}, "notes": ["The indices and the reflectance, at normal incidence, hold well below the gap and above the vibrations, and the polarisability is by Clausius and Mossotti's relation.", "Tensors have x along a and y in the plane of a and b, and a Born tensor is that of the atom at its site's listed position, with a row for each direction of the field.", "The listed frequencies are harmonic, at Γ and transverse, with each degenerate set given once. Stability away from Γ wasn't calculated.", "The remaining notes are on the crystal's structure and ground state.", "The gap in r²SCAN is typically 20 to 30% too narrow, by our tests."], "structure": {"cell": {"a": 6.473}, "sites": [["Mg", "4a", 0, 0, 0], ["Se", "8c", 0.394, 0.394, 0.394]], "relaxed_in": "r²SCAN", "starting_structure": "a calculated one from the Materials Project"}, "values": {"static_permittivity": 10.1, "electronic_permittivity": 6.44, "ionic_permittivity": 3.67, "refractive_index": 2.54, "principal_refractive_indices": [2.537, 2.537, 2.537], "birefringence": 0.0, "reflectance_below_the_gap": 0.189, "electronic_polarisability_Å3_per_formula_unit": 10.4, "static_permittivity_tensor": [[10.1, 0, 0], [0, 10.1, 0], [0, 0, 10.1]], "electronic_permittivity_tensor": [[6.44, 0, 0], [0, 6.44, 0], [0, 0, 6.44]], "born_charges_e": [{"site": "Mg", "mean": 2.38, "tensor": [[2.38, 0.23, -0.26], [-0.26, 2.38, 0.23], [0.23, -0.26, 2.38]]}, {"site": "Se", "mean": -1.19, "tensor": [[-1.19, 0.3, 0.23], [0.23, -1.19, 0.3], [0.3, 0.23, -1.19]]}], "infrared_active_frequencies_cm-1": [86, 112, 214, 233, 246], "permittivity_that_each_adds": [0.01, 0.03, 0.53, 1.78, 1.31], "other_optical_frequencies_cm-1": [82, 90, 133, 153, 153, 222, 232, 273, 273], "highest_polar_longitudinal_frequency_cm-1": 296}, "ground_state": {"method": "r²SCAN", "program": "dft", "energy_above_hull_meV_per_atom": 0, "magnetic_order": "none"}, "notes_on_the_results": {"notes": ["Of the 3.67 that the ions add to the mean permittivity, 1.78 comes from the vibration at 233 cm⁻¹ (kinetic energy 85% Mg and 15% Se), 1.31 from that at 246 cm⁻¹ (92% Mg) and 0.53 from that at 214 cm⁻¹ (80% Mg and 20% Se). The polar vibrations' mean frequency, weighted by what each adds and taken over inverse squares, is 234 cm⁻¹. That leaves out those under 214 cm⁻¹, which together add only 0.04.", "The lowest optical vibration's kinetic energy is 83% Se and 17% Mg, and the highest one's 100% Se.", "The structure's symmetry forbids piezoelectricity."]}, "run_times": {"this_property": ["r²SCAN DFPT Γ-point phonons, permittivity and Born charges with their ground state (12 atoms, 54 k-points, 96-point k-mesh for the field's response in a reduced basis): 89 s on 16 vCPUs (AMD EPYC)."]}}